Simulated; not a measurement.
{"formula": "ThNI", "space_group": "P4/nmm", "property": "orbital make-up of the electronic states", "method": {"name": "r²SCAN+rVV10, with Löwdin's projections of the states", "program": "our DFT code", "known_error": "In our tests on 61 crystals, our DFT code and VASP agreed within 0.05 eV on a centre and 1 point on a share nine times in ten, but another choice of orbitals often changes a share by 10 to 60% of itself, and typically moves a centre by 0.1 eV, or by 0.3 for an early metal's d and 0.7 for a metal's p."}, "notes": ["Our DFT code projects the states on free atoms' orbitals, made orthogonal by Löwdin's method, and our own script averages over energy, so counts and shares are approximate.", "A shell's centre is the mean energy of the middle 80% of its filled states, over all its element's atoms, and its marks are the means around their 10% and 90% points. Its count includes its share of the bonds, so a formally empty shell has one too.", "What a shell has below the lowest energy that is counted, as in the 2s bands of N, O and F, is left out, so its count can be short.", "Energies are from the valence-band top, and states are counted down to −12 eV. A shell may have gaps between its marks, so its centre is a mean and needn't be a level. Weight in a distant band can pull a mark far out, and the centre too.", "The shares of the highest filled and the lowest empty state are means over any states that are degenerate with them. Those within 0.3 eV can differ, since a flatter band nearby can outweigh that state.", "In reality the 5f states of Th are much changed by spin–orbit coupling and by correlation, which are left out, so their figures are only a rough guide.", "The rest of the states lies in shells that aren't named, such as most elements' outer s, or in no orbital, as between the atoms. Most metals' empty p shells aren't projected on, so their neighbours' counts and shares take in part of that weight.", "The d shell of Th is wide enough to take in part of the neighbours' states, so its weight in the filled states can be too high.", "The f shell of Th is empty in the free atom, so its count is mixed in from other states, and its weight in the filled states depends much on the projection.", "r²SCAN puts the empty f levels of Th too low, so their share of the lowest empty states can be too high.", "These states are calculated without spin–orbit coupling, which would split I 5p, Th 5f and Th 6d.", "The remaining notes are on the crystal's structure and ground state.", "The gap in r²SCAN+rVV10 is typically 20 to 30% too narrow, by our tests.", "With spin–orbit coupling a gap in r²SCAN+rVV10 is usually too narrow, so it needn't be nearer the real one than the gap without."], "structure": {"origin_choice": 2, "cell": {"a": 4.108, "c": 9.268}, "sites": [["Th", "2c", 0.25, 0.25, 0.1227], ["N", "2a", 0.75, 0.25, 0], ["I", "2c", 0.25, 0.25, 0.6643]], "relaxed_in": "r²SCAN+rVV10", "starting_structure": "a calculated one from the Materials Project"}, "values": {"filled_shells": {"Th 6d": {"electrons_per_atom": 1.9, "centre_eV": -2.63, "lower_mark_eV": -8.6, "upper_mark_eV": -1.2}, "Th 5f": {"electrons_per_atom": 0.7, "centre_eV": -1.17, "lower_mark_eV": -4.7, "upper_mark_eV": -0.2}, "N 2p": {"electrons_per_atom": 3.8, "centre_eV": -1.5, "lower_mark_eV": -2.9, "upper_mark_eV": -0.3}, "I 5p": {"electrons_per_atom": 5.3, "centre_eV": -1.89, "lower_mark_eV": -3.2, "upper_mark_eV": -0.7}}, "shares_within_0.3_eV_of_the_valence_band_top_percent": {"N 2p": 60, "I 5p": 18, "Th 5f": 15, "Th 6d": 3, "the rest": 4}, "shares_within_0.3_eV_of_the_conduction_band_bottom_percent": {"Th 5f": 52, "Th 6d": 36, "I 5p": 1, "the rest": 11}, "shares_of_the_highest_filled_state_percent": {"I 5p": 47, "N 2p": 39, "Th 5f": 10, "Th 6d": 1, "the rest": 2}, "shares_of_the_lowest_empty_state_percent": {"Th 5f": 49, "Th 6d": 38, "the rest": 13}}, "ground_state": {"method": "r²SCAN+rVV10", "program": "our DFT code", "energy_above_hull_meV_per_atom": 0, "magnetic_order": "none"}, "run_times": {"this_property": ["Our DFT code, r²SCAN+rVV10 single point with density of states (6 atoms, 108 k-points, 1,176-point k-mesh for the density of states): 9 s on 16 vCPUs (AMD EPYC)."]}}